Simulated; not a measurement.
{"material": "amorphous Ge₂₉Sb₁₄Se₅₇", "family": "infrared chalcogenide glasses", "design": {"base": "Se", "second": "Ge", "second_percent": 29, "third": "Sb", "third_percent": 14, "fourth": null, "fourth_percent": 0}, "nominal_atomic_percent": {"Ge": 29.0, "Sb": 14.0, "Se": 57.0}, "method": "One cell of this glass, which learned potentials quenched from the melt and DFT then relaxed. One cell's values scatter about the glass's. The melts were cooled under a load, which was chosen to bring six trial glasses near their measured densities. So fast a quench leaves more disorder than a real glass has, and the composition may really crystallise or unmix. VASP then calculated the cells in r²SCAN+rVV10 at one k-point, without spin. A cell counts as relaxed if no force is over 0.15 eV/Å. A learned potential proposes how the ions follow a strain or a field, and directions in which it slides are pinned. That can leave one cell's modulus a fifth too high. The moduli are Voigt's averages, an upper bound. Neighbours are counted within 0.4 Å of the sum of their covalent radii but not across four-membered rings, and their means are over the atoms. The mean bond length averages each kind of bond's median. The formation energy is from the elements' crystals and molecules, whose runs had their own cutoff and k-meshes, with no correction. The electrons' responses are plain r²SCAN's. The spectrum is of independent electrons on a finer mesh, with the empty bands raised by HSE06's shift. Tauc's line is fitted where α is 100,000 to 400,000 per cm. The index is at 1550 nm, from that spectrum alone. The index leaves out the defects' absorption, below the Tauc gap or under 0.25 eV in r²SCAN. A nearly gapless cell's index can be a fifth from the others'.", "check_against_measurements": {"summary": "Against measurements on chalcogenide films and glasses, this method's mean error, and its root-mean-square error in a change, were: density 3% low and 4% (32 cases, and 1 with no value); Young's modulus 14% low and 20% (32 cases); index 7% high and 11% (18 cases); dielectric constant κ 4% high and 24% (8 cases, and 2 with no value); Tauc gap 22% low and 29% (27 cases). Over amorphous materials of all sorts, they were 1% high and 2% for 50 bond lengths, and 1% high and 13% for 53 coordination numbers. Between like materials the Tauc gap did no better than predicting no change. There were too few cases to judge dielectric constant κ. No formation energy or thermal conductivity was compared.", "properties": {"density": {"bar": "met", "least_change_taken_as_resolved": "10%"}, "Young's modulus": {"bar": "missed, with an error in a change of 20%, against a bar of 13% and 44% for predicting no change", "least_change_taken_as_resolved": "22%"}, "refractive index": {"bar": "missed, with an error in a change of 11%, against a bar of 3.5% and 22% for predicting no change", "least_change_taken_as_resolved": "13%"}, "mean bond length": {"bar": "missed, with an error in a change of 2.7% among films, against a bar of 2% and 22% for predicting no change", "least_change_taken_as_resolved": "4%"}, "mean coordination number": {"bar": "missed, with an error in a change of 13% (15% among films), against a bar of 10% and 69% for predicting no change", "least_change_taken_as_resolved": "17%"}}, "failed": {"Tauc gap, between like materials": "an error in a change of 29%, against a bar of 9% and 24% for predicting no change"}}, "atoms_in_the_cell": {"Ge": 29, "Sb": 14, "Se": 57}, "density_g_per_cm3": 4.923, "youngs_modulus_gpa": 27.284, "mean_coordination": 2.82, "mean_bond_length_angstrom": 2.513, "formation_energy_ev_per_atom": -0.171, "static_dielectric_constant": 22.918, "refractive_index": 3.282, "tauc_gap_ev": 1.22, "bulk_modulus_gpa": 17.651, "shear_modulus_gpa": 10.98, "electronic_dielectric_constant": 10.317, "hse06_gap_between_levels_at_gamma_ev": 0.903, "failures": [], "structure_from_the_learned_potential": {"cubic_cell_side_angstrom": 14.092, "positions_angstrom": {"Ge": [[3.441, 5.335, 5.604], [2.94, 8.719, 0.3], [1.854, 10.504, 10.448], [8.616, 11.923, 9.453], [5.3, 8.913, 11.075], [6.934, 4.934, 1.546], [13.957, 3.014, 12.518], [4.642, 12.863, 4.953], [9.117, 5.282, 0.398], [7.32, 8.409, 7.542], [12.631, 2.503, 1.973], [13.105, 6.976, 7.366], [8.753, 12.885, 3.092], [13.514, 3.451, 4.126], [4.884, 11.628, 8.376], [11.101, 8.258, 0.057], [0.371, 8.66, 13.798], [10.565, 1.428, 4.001], [12.011, 2.739, 9.104], [6.491, 11.693, 3.7], [5.417, 6.429, 11.836], [1.177, 7.856, 4.584], [4.178, 13.005, 10.304], [5.848, 12.426, 12.065], [3.101, 4.785, 3.137], [1.369, 11.614, 3.084], [7.438, 5.051, 5.251], [6.453, 12.512, 0.371], [1.967, 5.976, 11.71]], "Sb": [[9.349, 4.438, 11.173], [4.665, 1.861, 1.541], [11.97, 11.543, 2.144], [7.947, 8.329, 3.092], [11.115, 10.678, 6.965], [7.087, 1.112, 9.156], [12.192, 13.154, 9.727], [1.169, 0.445, 0.755], [1.075, 4.074, 9.154], [9.76, 13.703, 12.973], [2.582, 1.383, 5.973], [12.495, 8.626, 10.577], [6.158, 4.849, 8.598], [11.201, 4.131, 6.882]], "Se": [[6.886, 3.434, 10.776], [5.648, 3.697, 14.074], [3.773, 6.13, 9.958], [13.533, 4.167, 0.427], [2.527, 9.664, 3.706], [10.52, 13.136, 7.697], [7.132, 10.531, 11.376], [5.597, 6.369, 6.005], [10.658, 6.503, 1.702], [9.817, 3.256, 13.427], [2.813, 13.465, 3.476], [5.889, 6.978, 2.114], [12.931, 7.009, 12.803], [1.082, 6.211, 2.894], [13.046, 8.938, 1.682], [0.386, 7.6, 9.214], [8.73, 11.683, 0.19], [7.379, 0.217, 11.702], [2.112, 3.381, 11.782], [10.529, 3.545, 2.933], [6.441, 9.609, 4.828], [13.125, 10.824, 8.67], [3.477, 6.431, 13.63], [3.583, 10.157, 12.327], [10.939, 6.518, 8.167], [13.072, 8.369, 5.424], [1.805, 2.665, 3.805], [12.46, 1.564, 5.47], [3.268, 3.577, 7.345], [8.739, 0.405, 5.013], [9.025, 6.775, 4.967], [0.924, 11.928, 0.724], [8.131, 3.639, 7.045], [10.09, 10.862, 3.838], [11.063, 0.238, 1.971], [10.395, 1.402, 10.163], [8.785, 6.631, 12.561], [6.959, 3.543, 3.494], [6.906, 12.545, 7.583], [4.88, 9.236, 8.659], [13.581, 0.685, 12.769], [10.805, 11.826, 11.529], [5.1, 1.071, 5.46], [3.494, 0.596, 13.673], [4.51, 1.109, 9.515], [1.906, 12.975, 10.756], [13.929, 10.35, 12.023], [5.317, 10.976, 1.709], [2.406, 7.276, 6.535], [13.446, 12.004, 4.225], [3.269, 11.902, 6.678], [9.364, 9.651, 8.716], [7.606, 6.79, 9.437], [12.72, 4.323, 10.82], [0.072, 1.689, 8.757], [13.847, 4.784, 6.697], [6.912, 0.489, 1.428]]}}, "structure_relaxed_by_dft": {"cubic_cell_side_angstrom": 14.101, "positions_angstrom": {"Ge": [[3.456, 5.33, 5.551], [2.858, 8.824, 0.234], [1.769, 10.566, 10.335], [8.652, 11.794, 9.488], [5.259, 8.915, 10.996], [6.932, 4.934, 1.564], [13.939, 3.152, 12.572], [4.547, 12.81, 5.009], [9.103, 5.276, 0.398], [7.329, 8.412, 7.421], [12.596, 2.661, 2.05], [13.152, 6.957, 7.387], [8.678, 12.926, 3.177], [13.646, 3.502, 4.167], [4.701, 11.646, 8.395], [10.996, 8.33, 0.048], [0.308, 8.566, 13.693], [10.615, 1.451, 4.079], [12.054, 2.623, 9.16], [6.394, 11.721, 3.707], [5.54, 6.487, 11.761], [1.173, 7.903, 4.569], [4.119, 13.011, 10.366], [5.998, 12.489, 11.945], [3.144, 4.851, 3.071], [1.224, 11.698, 3.268], [7.464, 5.114, 5.28], [6.542, 12.442, 0.263], [2.088, 6.219, 11.848]], "Sb": [[9.355, 4.37, 11.173], [4.764, 1.703, 1.518], [11.966, 11.741, 2.124], [8.01, 8.42, 3.132], [11.186, 10.807, 6.658], [6.974, 0.941, 9.021], [12.203, 12.872, 9.805], [1.087, 0.613, 0.802], [1.142, 4.051, 9.264], [10.451, 12.813, 13.494], [2.55, 1.355, 5.941], [12.481, 8.774, 10.442], [6.199, 4.817, 8.654], [11.295, 4.048, 6.934]], "Se": [[6.915, 3.398, 10.78], [5.559, 3.708, 0.045], [3.774, 6.11, 9.957], [13.455, 4.322, 0.449], [2.461, 9.713, 3.623], [10.626, 13.182, 7.72], [7.16, 10.423, 11.318], [5.584, 6.386, 5.999], [10.586, 6.545, 1.74], [9.802, 3.235, 13.469], [2.789, 13.485, 3.464], [5.967, 7.017, 2.153], [12.737, 7.073, 12.71], [1.146, 6.295, 2.831], [13.015, 9.072, 1.544], [0.424, 7.557, 9.231], [8.656, 11.278, 0.443], [7.689, 14.072, 11.365], [2.109, 3.59, 11.949], [10.49, 3.584, 3.03], [6.293, 9.59, 4.757], [13.346, 10.815, 8.592], [3.681, 6.573, 13.712], [3.559, 10.141, 12.274], [10.98, 6.468, 8.147], [13.05, 8.3, 5.405], [1.872, 2.692, 3.747], [12.601, 1.577, 5.472], [3.291, 3.556, 7.242], [8.791, 0.461, 5.13], [9.004, 6.911, 5.092], [0.525, 12.117, 0.9], [8.205, 3.723, 7.046], [9.979, 10.894, 4.096], [11.143, 0.343, 1.977], [10.469, 1.389, 10.298], [8.761, 6.605, 12.56], [6.988, 3.573, 3.544], [6.751, 12.545, 7.607], [4.783, 9.249, 8.608], [13.578, 0.814, 12.813], [10.651, 11.305, 11.283], [5.069, 1.016, 5.453], [3.407, 0.557, 13.692], [4.435, 1.094, 9.524], [1.851, 13.0, 10.885], [13.952, 10.35, 11.994], [5.17, 11.141, 1.665], [2.424, 7.282, 6.486], [13.444, 12.082, 4.533], [3.05, 11.968, 6.705], [9.436, 9.598, 8.372], [7.599, 6.829, 9.429], [12.794, 4.366, 10.742], [0.155, 1.646, 8.84], [13.925, 4.768, 6.756], [7.052, 0.519, 1.091]]}}, "run_times": ["melt and quench on a learned NEP in LAMMPS, and an anneal on PET-MAD-S 1.6, 6 runs (100 atoms): 910 to 1,099 s each on 4 vCPUs (AMD EPYC).", "r²SCAN+rVV10 relaxation in VASP, 6 runs (100 atoms): 702 to 1,440 s each on 16 vCPUs (AMD EPYC).", "r²SCAN response to a field in VASP, 4 runs (100 atoms): 1,385 to 6,054 s each on 16 vCPUs (AMD EPYC, Intel Xeon).", "r²SCAN+rVV10 force constants in VASP, 4 runs (100 atoms): 364 to 931 s each on 16 vCPUs (AMD EPYC, Intel Xeon).", "r²SCAN+rVV10 elastic constants in VASP, 6 runs (100 atoms): 681 to 1,275 s each on 16 vCPUs (AMD EPYC, Intel Xeon).", "HSE06 levels in VASP, 4 runs (100 atoms): 152 to 231 s each on 16 vCPUs (AMD EPYC, Intel Xeon).", "r²SCAN optical spectrum in VASP, 4 runs (100 atoms): 486 to 941 s each on 16 vCPUs (AMD EPYC, Intel Xeon)."]}